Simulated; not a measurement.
{"formula": "Mg3ZnO4", "space_group": "Cmmm", "property": "point defect", "of": {"defect": "N on O's site", "site": ["O", "4h", 0.2452, 0, 0.5]}, "method": {"name": "HSE06 supercell at one k-point, with the atoms held where r²SCAN left them after a search in PBEsol, and corrected for its size, with a higher spin's energy counted from its closed shell's by a second code", "program": "VASP 6.6.1, with our DFT code for the band gap and the permittivities, our DFT code for the energy of a higher spin against its closed shell, and pydefect 0.10.1 for the correction", "known_error": "Only two deep acceptors' levels were checked, which were 0.06 and 0.13 eV deeper than measured. None of those checks against measurement had a state whose energy was counted from its closed shell's by a second code, as one is here."}, "notes": ["The remaining notes are on the crystal's structure and ground state.", "The gap in r²SCAN is typically 20 to 30% too narrow, by our tests."], "caution": "Some of these results are doubtful; see the notes after them.", "structure": {"cell": {"a": 5.965, "b": 8.44, "c": 2.987}, "sites": [["Mg", "2a", 0, 0, 0], ["Mg", "4f", 0.25, 0.25, 0.5], ["Zn", "2b", 0.5, 0, 0], ["O", "4h", 0.2452, 0, 0.5], ["O", "4i", 0, 0.2473, 0]], "relaxed_in": "r²SCAN", "starting_structure": "a calculated one from the Alexandria database"}, "values": {"host_band_gap_eV": 5.29, "stable_charges": null, "transition_levels": [{"charges": "+3/+1", "above_valence_band_eV": null, "below_conduction_band_eV": null}, {"charges": "+1/0", "above_valence_band_eV": null, "below_conduction_band_eV": null}, {"charges": "0/-1", "above_valence_band_eV": 1.97, "below_conduction_band_eV": 3.32}]}, "ground_state": {"method": "r²SCAN", "program": "our DFT code", "energy_above_hull_meV_per_atom": 24, "magnetic_order": "none"}, "notes_on_the_results": {"notes": ["Charges from +3 to −1 were calculated, in a supercell of 96 atoms whose images lie 10.3 Å apart. There, at one mean-value k-point, away from Γ, VASP relaxed 21 defect structures with PBEsol, and then, with r²SCAN, the best at each charge that the defect held. A relaxation stops, often at its first step in the second functional, once it is predicted to gain under 4 meV more in the first or 8 meV in the second, and that gain is counted. One that runs out of steps may have up to 50 meV left. The size correction (after Kumagai and Oba) uses a static permittivity of 12.0 to 12.8 by axis. Of two sites it is on the one that is lowest at a charge of −1, by 0.27 eV in PBEsol. Its other charges were started only there, and on another site its levels may differ.", "VASP then ran HSE06 on five of the defect's structures and on the perfect cell, with the atoms held. Those are the states that were stable in r²SCAN or might become so, and the hybrid hasn't tested any other charge. The valence-band top is the perfect cell's highest level, moved by r²SCAN's step from its k-point to the true top, and the gap of 5.3 eV is HSE06's by our DFT code.", "The level (0/−1) lies 1.97 eV above the valence-band top and 3.32 eV below the conduction-band bottom.", "At a charge of −1, it has 2 Zn at 1.99 Å and 4 Mg at 2.09 Å, where O had 4 Mg at 2.10 Å and 2 Zn at 2.13 Å. At a charge of 0, with one unpaired electron and 61% of the atoms' spin on one N, it has 2 Zn at 2.07 Å and 4 Mg at 2.14 to 2.17 Å, where O had 4 Mg at 2.10 Å and 2 Zn at 2.13 Å. At a charge of +1, with two unpaired electrons and 56% of the atoms' spin on one N, it has 2 Zn at 2.09 Å and 4 Mg at 2.18 to 2.27 Å, where O had 4 Mg at 2.10 Å and 2 Zn at 2.13 Å. At a charge of +3, with two unpaired electrons and 56% of the atoms' spin on one N, it has 1 O at 1.34 Å and 2 Mg at 1.98 Å, where O had 4 Mg at 2.10 Å and 2 Zn at 2.13 Å (of which 2 Mg are now 2.44 Å away and 2 Zn are now 3.03 Å away), and lies 1.0 Å off the site.", "Where a closed shell's last filled and first empty orbitals lay close in energy and were at least partly localised, our DFT code relaxed it in r²SCAN both without spin and as a triplet. For the charge of +3, where they lay 0.36 eV apart, the triplet was then relaxed in VASP too, and there it lies 0.39 eV lower than the closed shell, and so takes its place. Our DFT code then ran HSE06 on both spins, each held at its own structure in r²SCAN. The higher spin's energy is VASP's for the closed shell plus our DFT code's difference, and its atoms' spins are our DFT code's, by Hirshfeld's partition. In HSE06 the triplet at +3 is 0.72 eV lower than the closed shell, and takes its place. No state with opposed spins and no net moment was sought.", "At a charge of +3, HSE06 leaves a force of 1.6 eV/Å, net of any in the perfect cell, on an atom, so that state might gain up to some tenths of an eV by relaxing.", "Each charge's spin was chosen at a k-point that splits degenerate levels, and in PBEsol unless another came close there or a triplet was run as above, so a higher one may be the true one. Only the nearest neighbours are listed, so longer bonds may be left out.", "In the study in r²SCAN, the last hole at a charge of +3 is bound hardly more deeply, if at all, than one that traps itself in the perfect crystal, which gains 0.63 eV with its self-interaction avoided. So it may belong or pass to the host, and that charge may not be stable. HSE06 often makes so wide a gap too narrow, by a few tenths of an eV or, in the widest, by over 2 eV, so levels may lie further from one edge or both than is given, and one just inside the true gap may be missed.", "Another form of this crystal is 1 meV per atom lower, so this one may be unstable to a distortion that this supercell can't hold.", "With two or more holes, this defect may have a lower structure than the search found, since the atoms around it can then bond or move in more ways than were tried. So the values that this is likeliest to change aren't given, and the others are for the structures that were found."]}, "run_times": {"this_property": ["Our DFT code, r²SCAN single point (8 atoms, 120 k-points): 3 s on 4 vCPUs (AMD EPYC).", "Our DFT code, HSE06 single point with band energies (8 atoms, 105 k-points, bands at 4 k-points): 17 s on 16 vCPUs (Intel Xeon).", "Our DFT code, r²SCAN single point with band energies (8 atoms, 250 k-points, bands at 4 k-points): 4 s on 4 vCPUs (AMD EPYC).", "Our DFT code, r²SCAN DFPT Γ-point phonons, permittivity and Born charges with their ground state (8 atoms, 120 k-points, further k-points of its own for the field's response): 10 s on 16 vCPUs (AMD EPYC).", "pydefect, finite-size charge corrections, 30 runs: 1 to 4 s each on 4 vCPUs, summing to 81 s.", "Our DFT code, r²SCAN relaxation of a supercell's atoms, to compare its spins, 2 runs (96 atoms, 1 k-point): 63 s (2 steps) and 4.7 min (spin-polarised, 4 steps) on 4 vCPUs (Intel Xeon).", "Our DFT code, HSE06 single point of a supercell, to compare its spins, 2 runs (96 atoms, 1 k-point): 4.7 min (spin-polarised) and 8.1 min on 4 vCPUs (Intel Xeon).", "Its runs, timed or not, include those on the perfect crystal, and the semilocal search for the defect's structures."]}}